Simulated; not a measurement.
{"formula": "UHg2", "space_group": "P6/mmm", "property": "orbital make-up of the electronic states", "method": {"name": "r²SCAN, with Löwdin's projections of the states", "program": "our DFT code", "known_error": "In our tests on 61 crystals, our DFT code and VASP agreed within 0.05 eV on a centre and 1 point on a share nine times in ten, but another choice of orbitals often changes a share by 10 to 60% of itself, and typically moves a centre by 0.1 eV, or by 0.3 for an early metal's d and 0.7 for a metal's p."}, "notes": ["Our DFT code projects the states on free atoms' orbitals, made orthogonal by Löwdin's method, and our own script averages over energy, so counts and shares are approximate.", "A shell's centre is the mean energy of the middle 80% of its filled states, over all its element's atoms, and its marks are the means around their 10% and 90% points. Its count includes its share of the bonds, so a formally empty shell has one too.", "Energies are from the Fermi level, and states are counted down to −12 eV, or −17 for U 6d and Hg 5d. A shell may have gaps between its marks, so its centre is a mean and needn't be a level. Weight in a distant band can pull a mark far out, and the centre too.", "In reality the 5f states of U are much changed by spin–orbit coupling and by correlation, which are left out, so their figures are only a rough guide.", "Densities of states are of both spins, and are converged to about 5%, except beside narrow peaks and in dips. Those at the Fermi level are averaged over about 0.1 eV, so beside a steep edge they take in its tail.", "The rest of the states lies in shells that aren't named, such as most elements' outer s, or in no orbital, as between the atoms. Most metals' empty p shells aren't projected on, so their neighbours' counts and shares take in part of that weight.", "The d shell of U is wide enough to take in part of the neighbours' states, so its weight in the filled states and at the Fermi level can be too high.", "These states are calculated without spin–orbit coupling, which would split Hg 5d.", "The remaining notes are on the crystal's structure and ground state.", "A partly filled 5f shell has several states in r²SCAN, and a calculation can end in one that is up to 0.1 eV per atom above the lowest, with another gap and another ranking of the magnetic orders. In our tests, r²SCAN's volumes for metals with moments on uranium ran from 4% too small to 7% too large.", "DFT can miss strong correlation in the 5f bands of uranium, so the real states at the Fermi level may be quite different.", "r²SCAN can give a metal moments that are too large, or that the real one lacks, and can choose the wrong order."], "caution": "The crystal's structure or ground state is in some doubt; see the notes after the results.", "structure": {"cell": {"a": 5.084, "c": 3.196}, "sites": [["U", "1a", 0, 0, 0], ["Hg", "2d", "1/3", "2/3", 0.5]], "relaxed_in": "r²SCAN", "starting_structure": "a measured one from the Crystallography Open Database"}, "values": {"filled_shells": {"U 6d": {"electrons_per_atom": 3.1, "centre_eV": -2.53, "lower_mark_eV": -7.4, "upper_mark_eV": -0.5}, "U 5f": {"electrons_per_atom": 3.1, "centre_eV": -0.71, "lower_mark_eV": -1.6, "upper_mark_eV": -0.3}, "Hg 5d": {"electrons_per_atom": 9.8, "centre_eV": -7.88, "lower_mark_eV": -8.6, "upper_mark_eV": -7.0}}, "states_at_the_fermi_level_per_eV_per_atom": 0.47, "mean_states_per_eV_per_atom_in_ranges_from_the_fermi_level": {"−1.5 to 0 eV": 1.15, "−0.3 to 0 eV": 0.63, "0 to 0.3 eV": 0.38, "0 to 1.5 eV": 1.27}, "shares_at_the_fermi_level_percent": {"U 5f": 46, "U 6d": 27, "Hg 5d": 2, "the rest": 26}, "states_at_the_fermi_level_per_eV_per_atom_of_its_element": {"U 6d": 0.37, "U 5f": 0.64, "Hg 5d": 0.014}}, "ground_state": {"method": "r²SCAN", "program": "our DFT code", "energy_above_hull_meV_per_atom": 0, "magnetic_order": "antiferromagnetic"}, "notes_on_the_results": {"notes": ["Within 1.5 eV of the Fermi level the density of states, per eV and atom and averaged over about 0.1 eV, is highest (2.33) at −0.70 eV. It stays above half of that from −0.93 to −0.43 eV. Within 1.5 eV of the Fermi level it is lowest (0.36) at +0.10 eV.", "The remaining notes are on the crystal's structure and ground state.", "The ground state's moments on uranium are the spins alone, without the orbital moments that spin–orbit coupling brings. The real moments on uranium, and their order, may be quite different, and in many such metals they vanish.", "In its magnetic order, a distortion strains the crystal by up to 0.8%, which is averaged out in the structure that is given."]}, "run_times": {"this_property": ["Our DFT code, r²SCAN single point with density of states (12 atoms, 180 k-points, 968-point k-mesh for the density of states, spin-polarised): 8.4 min on 16 vCPUs (AMD EPYC)."]}}